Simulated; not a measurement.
{"formula": "MgAgSb", "space_group": "I-4c2", "property": "point defect", "of": {"defect": "Sb vacancy"}, "method": {"name": "HSE06 supercell at one k-point, with the atoms held where r²SCAN left them after a search in PBEsol, and corrected for its size", "program": "VASP 6.6.1, with our DFT code for the band gap and the permittivities, and pydefect 0.10.1 for the correction", "known_error": "Seven anion vacancies' levels were 0.5 eV from measured ones on average."}, "notes": ["Charges from +3 to +1 were calculated, in a supercell of 96 atoms whose images lie 13.0 Å apart. There, at one mean-value k-point, away from Γ, VASP relaxed five defect structures with PBEsol, and then, with r²SCAN, the best at each charge that the defect held. A relaxation stops, often at its first step in the second functional, once it is predicted to gain under 4 meV more in the first or 8 meV in the second, and that gain is counted. One that runs out of steps may have up to 50 meV left. The size correction (after Kumagai and Oba) uses a static permittivity of 31 to 32 by axis.", "VASP then ran HSE06 on one of the defect's structures and on the perfect cell, with the atoms held. Those are the states that were stable in r²SCAN or might become so, and the hybrid hasn't tested any other charge. The valence-band top is the perfect cell's highest level, moved by r²SCAN's step from its k-point to the true top, and the gap of 0.3 eV is HSE06's by our DFT code. These values leave out spin–orbit coupling, which hardly changes the ground state's gap.", "A shallow level's depth isn't the hybrid's own, since the model takes its mass and permittivity from the study in r²SCAN."], "caution": "Some of these results are doubtful; see the notes after them.", "structure": {"cell": {"a": 9.221, "c": 12.653}, "sites": [["Mg", "16i", 0.0276, 0.2809, 0.1133], ["Ag", "4a", 0, 0, 0.25], ["Ag", "4b", 0, 0, 0], ["Ag", "8e", 0.2801, 0.2801, 0.25], ["Sb", "16i", 0.0267, 0.2661, 0.3832]], "relaxed_in": "r²SCAN", "starting_structure": "a measured one from the Crystallography Open Database"}, "values": {"host_band_gap_eV": 0.3, "stable_charges": [1, 0], "further_charges_may_be_stable": true, "transition_levels": [{"charges": "+1/0", "above_valence_band_eV": 0.3, "below_conduction_band_eV": 0.0, "kind": "shallow donor"}]}, "ground_state": {"method": "r²SCAN", "program": "our DFT code", "energy_above_hull_meV_per_atom": 23, "magnetic_order": "none"}, "notes_on_the_results": {"notes": ["As the Fermi level rises through the gap, the defect's charge goes from +1 to 0. (+1/0) is shallow: no supercell had that charge, and a hydrogen-like model with a calculated band mass of 0.27 free-electron masses binds it by under 0.01 eV. No negative state was found to be stable in the gap.", "Counting from the valence-band top, the study from r²SCAN's energies, in the same gap, has (+1/0) shallow, under 0.01 eV from the conduction-band bottom by a hydrogen-like model.", "At a charge of +1, its 4 nearest Ag (at first 2.86 to 2.99 Å away) move by 0.1 to 0.4 Å inwards, and its 5 nearest Mg (at first 2.96 to 3.42 Å away) move about 0.05 Å outwards.", "No run was made at a charge of 0, so a deeper state there isn't ruled out. No run was made at a negative charge, since the search stops where PBEsol shows no level of the defect's own for more electrons, so such a state isn't ruled out.", "Another form of this crystal is 3 meV per atom lower, so this one may be unstable to a distortion that this supercell can't hold.", "The remaining notes are on the crystal's structure and ground state.", "In r²SCAN, a gap as narrow as this crystal's is often half the real one, or less."]}, "run_times": {"this_property": ["Our DFT code, r²SCAN single point (24 atoms, 16 k-points): 24 s on 4 vCPUs (Intel Xeon).", "Our DFT code, HSE06 single point with band energies, 3 runs (24 atoms, 3×3×3 k-mesh): from 3.2 min (bands at 4 k-points) to 5.4 min (bands at 10 k-points) on 32 vCPUs (Intel Xeon), summing to 14 min.", "Our DFT code, r²SCAN single point with band energies (24 atoms, 75 k-points, bands at 4 k-points): 71 s on 4 vCPUs (Intel Xeon).", "Our DFT code, r²SCAN DFPT Γ-point phonons, permittivity and Born charges with their ground state (24 atoms, 75 k-points, 8×8×8 k-mesh for the density and further k-points of its own for the field's response): 21 min on 16 vCPUs (Intel Xeon).", "pydefect, finite-size charge corrections, 7 runs: 2 to 3 s each on 4 vCPUs (AMD EPYC), summing to 15 s.", "Its runs, timed or not, include those on the perfect crystal, and the semilocal search for the defect's structures."]}}